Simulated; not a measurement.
{"step": "HF* + O* → OH* + F*", "face": "Rh(211)", "about": "Part of a network of reactions for the thermal atomic layer deposition of Rh on itself. The slab was cut from the crystal at rev-vdW-DF2's lattice (a = 3.811 Å), and is 8.4 Å thick, with its lowest 50% of atoms held. It has (111) terraces three atoms wide, between (100) steps. In rev-vdW-DF2's tests of this slab with Cl, CO and an adatom, a finer k-mesh than the energies' moved an energy of adsorption by up to 0.02 eV (1.3%), a wider cell (where the site was the same) by 0.006 eV (0.4%), and more held layers by 0.03 eV (1.7%), where the percentages are of those energies' mean size. The clean slab has no moment in rev-vdW-DF2, but r²SCAN+rVV10 has a magnetic state that is 2 meV an atom lower, which isn't used.", "method": "Plane-wave PAW DFT in our DFT code. rev-vdW-DF2 made the structures and vibrations, from starts that learned potentials proposed, and r²SCAN+rVV10, optB88-vdW and RPBE are single points on those structures. optB88-vdW is close kin to rev-vdW-DF2, so their agreement shows little, and RPBE has no dispersion, so it binds large fragments too weakly. A star marks what is adsorbed. Each fragment is alone in its cell on a clean face, where a film that grows is crowded and rough. Energies are electronic, with no zero-point energy unless they say so. The slab is Rh72, with its lowest 36 atoms held, in a cell of 1.07 nm² by 25 Å, with a dipole correction. Its k-mesh is 2×2 shifted for structures and 3×3 for energies, which are extrapolated from a Gaussian smearing of 0.2 eV. Each energy had a search for lower electronic states. rev-vdW-DF2's also tested for a magnet, and the other methods have spin only where it found one. Wavenumbers are with the slab held still, so by the reduced mass the stretch of a bond to one of its atoms is too low, by up to about half where that atom is much the lighter. Reactants and products are each at their lowest found, and apart, from runs that aren't among those timed here. Atoms count as bonded within 1.22 times the sum of their covalent radii plus 0.1 Å, and hollows of different stacking aren't told apart.", "search": "The learned potential PET-MAD began 18 scans and 40 guesses with the bonds half made, and refined the lowest, which it also tried at 24 other places. Another learned potential climbed from 32 copies of the lowest tops. DFT tried 3 of the lowest paths, and a lower one may exist. Moves between sites and conformers are taken to be faster than the step. One calculator jumped between all these structures, which is the likely cause of any warning on its trajectory's energy.", "known_errors": ["Against 15 barriers of small molecules on Ru, Rh, Ir and NiAl, derived from measurements (three are those of functionals that match molecular beams, one of them RPBE), the mean absolute error was 0.41 eV (46% of the mean size) in rev-vdW-DF2, 0.50 (55%) in r²SCAN+rVV10, 0.35 (39%) in optB88-vdW and 0.16 (18%) in RPBE. On average rev-vdW-DF2 put the 7 from the gas 0.56 eV (77%) too low, the 5 splittings on the surface 0.29 eV (31%) too low and the 3 recombinations 0.28 eV (22%) too high. In rev-vdW-DF2, 29 differences between them of over 0.2 eV (0.87 on average) were 58% off, and 86% had the right sign. So rev-vdW-DF2 missed our pass mark (0.2 eV and 25%, with differences under 50% off and 85% right in sign). RPBE met it. Trends between faces are barely tested. No measured case had a halogen, a precursor or a large ligand, or was on Mo or a silicide.", "A random 162 steps were searched again on PET-MAD alone, about three times as hard and from another seed. In rev-vdW-DF2 its top was over 0.1 eV lower (about 14% of a typical barrier) in 24, and that much higher in 11. Only 10 of the lower ones were converged saddles that lead to the products, and those were at most 0.5 eV lower.", "As a test of the program alone, VASP made r²SCAN+rVV10 single points on the same structures for 1099 steps of smaller fragments without spin. Its barriers differed from our DFT code's by a mean 0.004 eV (0.6% of their mean size), and by at most 0.03."], "outcome": "The top is a saddle that was converged on DFT's forces, with a negative curvature along its mode. DFT relaxations from its two sides gave the structures before and after it. Those could stop at 0.05 eV/Å, so either may be a shelf and no true minimum.", "top_above_the_reactants_eV": {"rev-vdW-DF2": -0.09, "r²SCAN+rVV10": -0.13, "optB88-vdW": -0.1, "RPBE": 0.03, "range": "0.16 eV, of values near zero (0.04 eV without RPBE)"}, "reaction_energy_eV": {"rev-vdW-DF2": -0.75, "r²SCAN+rVV10": -0.94, "optB88-vdW": -0.79, "RPBE": -0.66, "range": "0.28 eV, 36% of their mean size (0.19 eV without RPBE)", "signs": "agree"}, "rates": {"about": "By transition-state theory, at kT/h over the highest in free energy of the top and the two sides, with no tunnelling, diffusion or count of equivalent paths. Where two fragments meet, a constant is per site, and is to be multiplied by both coverages. The adsorbate's atoms vibrate harmonically on a rigid slab, with imaginary modes and those under 50 cm⁻¹ raised to that, which understates the entropy of what is loosely bound.", "°C": [200, 300, 400], "forward": {"rev-vdW-DF2_zero_point_change_to_the_top_eV": -0.01, "rev-vdW-DF2_prefactor_over_the_top_at_300_°C_per_s": "2.3e+11", "log10_rate_constant_per_s": {"rev-vdW-DF2": [12.4, 12.2, 12.0], "r²SCAN+rVV10": [12.9, 12.6, 12.3], "optB88-vdW": [12.6, 12.3, 12.1], "RPBE": [11.1, 11.1, 11.1], "range": [1.8, 1.5, 1.2], "range_without_RPBE": [0.5, 0.4, 0.3]}}, "backward": {"rev-vdW-DF2_zero_point_change_to_the_top_eV": -0.06, "rev-vdW-DF2_prefactor_over_the_top_at_300_°C_per_s": "2.1e+12", "log10_rate_constant_per_s": {"rev-vdW-DF2": [5.9, 7.0, 7.8], "r²SCAN+rVV10": [4.5, 5.8, 6.8], "optB88-vdW": [5.7, 6.8, 7.6], "RPBE": [5.7, 6.8, 7.6], "range": [1.4, 1.2, 1.0], "range_without_RPBE": [1.4, 1.2, 1.0]}}}, "in_rev-vdW-DF2": {"apart": {"HF*": "no bond to the slab", "O*": "O to 2 Rh", "F*": "F to 2 Rh", "OH*": "O to 2 Rh"}, "along_the_path": {"before": {"eV_against_the_top_on_the_structures_mesh": 0.0, "parting_F1–H2_Å": 1.02, "forming_H2–O3_Å": 1.45, "bonded": "F to 1 Rh; O to 2 Rh"}, "top": {"eV_against_the_top_on_the_structures_mesh": 0.0, "parting_F1–H2_Å": 1.05, "forming_H2–O3_Å": 1.39, "bonded": "F to 1 Rh; O to 2 Rh"}, "after": {"eV_against_the_top_on_the_structures_mesh": -0.21, "parting_F1–H2_Å": 1.67, "forming_H2–O3_Å": 1.01, "bonded": "F to 1 Rh; O to 2 Rh"}}, "at_the_top": {"bonds_to_the_slab_Å": {"F1–Rh(s)": [2.3], "O3–Rh(s)": [1.95, 1.95]}, "own_bonds_Å": {"F1–H2": 1.05}, "bader_charge_e": -0.88, "bader_charges_e": {"F1": -0.71, "H2": 0.68, "O3": -0.85}, "work_function_eV": {"clean": 5.15, "with_it": 5.54}, "d_band_centre_of_the_bonded_atoms_when_clean_eV": -1.69, "largest_move_of_a_slab_atom_Å": 0.09, "wavenumbers_cm-1": "68i 94 136 335 364 489 1038 1103 1817", "structure_Å": "F1 0.00 0.00 1.59; H2 0.66 0.80 1.72; O3 1.52 1.87 1.47; Rh(s) 0.19 0.23 -0.69; Rh(s) 0.56 2.84 0.07; Rh(s) 2.67 1.12 0.07"}}, "notes": ["In rev-vdW-DF2, r²SCAN+rVV10, optB88-vdW the top lies below the reactants or the products, so the barrier is only the rise to the higher of those."], "notes_on_the_results": {"doubts": ["The minimum just before the top, with the reactants side by side, lies 0.10 eV below them apart, so the barrier from there is that much higher."]}, "run_times": ["a search for a fragment's poses with the learned potential PET-MAD (74 atoms): 165 s on 16 vCPUs (AMD EPYC).", "a search for a step's saddles with the learned potential PET-MAD (75 atoms): 770 s on 16 vCPUs (Intel Xeon).", "rev-vdW-DF2 search for a saddle and its ends in our DFT code, with the learned potential PET-MAD choosing the steps, 2 runs (75 atoms): 269 to 2,582 s each on 16 vCPUs (Intel Xeon).", "rev-vdW-DF2 relaxation of a slab in our DFT code (72 atoms): 34 s on 16 vCPUs (AMD EPYC).", "rev-vdW-DF2 single point on a slab in our DFT code, with a search for lower electronic states, 3 runs (72 to 75 atoms): 25 to 363 s each on 16 vCPUs (AMD EPYC).", "r²SCAN+rVV10 single point on a slab in our DFT code, with a search for lower electronic states, 2 runs (72 to 75 atoms): 122 to 162 s each on 16 vCPUs (AMD EPYC).", "optB88-vdW single point on a slab in our DFT code, with a search for lower electronic states, 2 runs (72 to 75 atoms): 38 to 65 s each on 16 vCPUs (AMD EPYC).", "RPBE single point on a slab in our DFT code, with a search for lower electronic states, 2 runs (72 to 75 atoms): 29 to 117 s each on 16 vCPUs (AMD EPYC, Intel Xeon).", "searches for saddles and their ends with a learned potential, and not DFT (75 atoms): 50 s on one shared H100.", "rev-vdW-DF2 force constants of an adsorbate by finite differences in our DFT code (75 atoms): 276 s on 16 vCPUs (AMD EPYC)."]}